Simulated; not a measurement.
{"formula": "Ni2ScGeO6", "space_group": "P1", "property": "orbital make-up of the electronic states", "method": {"name": "r²SCAN+U (U = 2.4 eV on Ni), with Löwdin's projections of the states", "program": "our DFT code", "known_error": "In our tests on eleven compounds of Cr to Ni, VASP's U, which acts on other orbitals than our DFT code's, gave the d states 1 to 9 points more of the valence edge, in one made the lowest empty state another band's, and moved the d states' centre up by up to 0.4 eV and the anion's p down by up to 0.6 in the five where those were compared, while another choice of orbitals often changes a share by 10 to 60% of itself."}, "notes": ["Our DFT code projects the states on free atoms' orbitals, made orthogonal by Löwdin's method, and our own script averages over energy, so counts and shares are approximate.", "A shell's centre is the mean energy of the middle 80% of its filled states, over all its element's atoms, and its marks are the means around their 10% and 90% points. Its count includes its share of the bonds, so a formally empty shell has one too.", "What a shell has below the lowest energy that is counted, as in the 2s bands of N, O and F, is left out, so its count can be short.", "Energies are from the valence-band top, and states are counted down to −12 eV, or −17 for Ge 4s. A shell may have gaps between its marks, so its centre is a mean and needn't be a level. Weight in a distant band can pull a mark far out, and the centre too.", "The U lowers the filled states of the shell that it acts on and raises the empty ones, so these figures depend on its size.", "The shares of the highest filled and the lowest empty state are means over any states that are degenerate with them. Those within 0.3 eV can differ, since a flatter band nearby can outweigh that state.", "The rest of the states lies in shells that aren't named, such as most elements' outer s, or in no orbital, as between the atoms. Most metals' empty p shells aren't projected on, so their neighbours' counts and shares take in part of that weight.", "The d shell of Sc is wide enough to take in part of the neighbours' states, so its weight in the filled states can be too high.", "The remaining notes are on the crystal's structure and ground state.", "In our tests on oxides of divalent Mn or Ni, the gap in r²SCAN with a U was mostly too narrow, by up to 1.8 eV.", "r²SCAN+U can choose the wrong magnetic order, or give one to a crystal that really has none."], "caution": "The crystal's structure or ground state is in some doubt; see the notes after the results.", "structure": {"cell": {"a": 4.94, "b": 4.993, "c": 5.387, "alpha": 62.63, "beta": 89.63, "gamma": 61.44}, "sites": [["Ni", "1a", 0, 0, 0], ["Ni", "1a", 0.492, 0.0223, 0.4677], ["Sc", "1a", 0.2066, 0.593, 0.602], ["Ge", "1a", 0.6921, 0.6135, 0.0699], ["O", "1a", 0.0673, 0.1473, 0.2574], ["O", "1a", 0.2956, 0.0891, 0.8007], ["O", "1a", 0.4265, 0.5084, 0.278], ["O", "1a", 0.6099, 0.5132, 0.7896], ["O", "1a", 0.7929, 0.8022, 0.2616], ["O", "1a", 0.8926, 0.8209, 0.7993]], "relaxed_in": "r²SCAN+U (U = 2.4 eV on Ni)", "starting_structure": "a calculated one from the Alexandria database"}, "values": {"filled_shells": {"Ni 3d": {"electrons_per_atom": 8.1, "centre_eV": -3.1, "lower_mark_eV": -5.6, "upper_mark_eV": -1.1}, "Sc 3d": {"electrons_per_atom": 1.2, "centre_eV": -3.5, "lower_mark_eV": -6.0, "upper_mark_eV": -1.4}, "Ge 4s": {"electrons_per_atom": 0.6, "centre_eV": -7.86, "lower_mark_eV": -8.2, "upper_mark_eV": -4.7}, "Ge 4p": {"electrons_per_atom": 0.9, "centre_eV": -5.07, "lower_mark_eV": -6.2, "upper_mark_eV": -2.5}, "O 2p": {"electrons_per_atom": 5.0, "centre_eV": -3.16, "lower_mark_eV": -6.1, "upper_mark_eV": -0.9}}, "shares_within_0.3_eV_of_the_valence_band_top_percent": {"O 2p": 66, "Ni 3d": 29, "Sc 3d": 2, "the rest": 3}, "shares_within_0.3_eV_of_the_conduction_band_bottom_percent": {"O 2p": 55, "Ni 3d": 38, "Sc 3d": 2, "Ge 4p": 1, "the rest": 4}, "shares_of_the_highest_filled_state_percent": {"O 2p": 67, "Ni 3d": 27, "Sc 3d": 2, "the rest": 2}, "shares_of_the_lowest_empty_state_percent": {"O 2p": 53, "Ni 3d": 39, "Sc 3d": 3, "Ge 4p": 1, "the rest": 4}}, "ground_state": {"method": "r²SCAN+U", "program": "our DFT code", "energy_above_hull_meV_per_atom": 70, "magnetic_order": "antiferromagnetic"}, "notes_on_the_results": {"notes": ["The remaining notes are on the crystal's structure and ground state.", "The electrons with a U may settle in several states, and this is the lowest that a search found in this cell."]}, "run_times": {"this_property": ["Our DFT code, r²SCAN+U single point with density of states (20 atoms, 144 k-points, 968-point k-mesh for the density of states, spin-polarised): 3.2 min on 16 vCPUs (AMD EPYC)."]}}